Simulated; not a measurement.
{"step": "Al(iPr-amd)(CH3)2* → Al(CH3)2* + iPr-amd*", "abbreviations": {"iPr-amd": "N,N'-diisopropylacetamidinate, C8H17N2"}, "face": "η₂-CuAl(001)", "about": "Part of a network of reactions for the thermal atomic layer deposition of CuAl on itself. The slab was cut from the crystal at rev-vdW-DF2's lattice (a = 12.064, b = 4.085, c = 6.914 Å), and is 11.3 Å thick, with its lowest 70% of atoms held and Al and Cu outermost. That cell is monoclinic, with β = 124.9°. In rev-vdW-DF2 it had the lowest surface energy of 43 endings of 6 low-index faces that aren't polar, each in its smallest cell, at chemical potentials midway between those of the film's equilibria with its two neighbouring solids. In rev-vdW-DF2's tests of this slab with Cl, CO and an adatom, a finer k-mesh than the energies' moved an energy of adsorption by up to 0.02 eV (1.6%), a wider cell (where the site was the same) by 0.01 eV (1.1%), and more held layers by 0.05 eV (3.6%), where the percentages are of those energies' mean size. The film is taken to be this form of the crystal, though it may grow in another, or be amorphous.", "method": "Plane-wave PAW DFT in our DFT code. rev-vdW-DF2 made the structures and vibrations, from starts that learned potentials proposed, and r²SCAN+rVV10, optB88-vdW and RPBE are single points on those structures. optB88-vdW is close kin to rev-vdW-DF2, so their agreement shows little, and RPBE has no dispersion, so it binds large fragments too weakly. A star marks what is adsorbed. Each fragment is alone in its cell on a clean face, where a film that grows is crowded and rough. Energies are electronic, with no zero-point energy unless they say so. The slab is Al72Cu66, with its lowest 96 atoms held, in a cell of 1.48 nm² by 30 Å, with a dipole correction. Its k-mesh is 2×2 shifted for structures and 3×3 shifted for energies, which are extrapolated from a Gaussian smearing of 0.2 eV. Each energy had a search for lower electronic states. rev-vdW-DF2's also tested for a magnet, and the other methods have spin only where it found one. Wavenumbers are with the slab held still, so by the reduced mass the stretch of a bond to one of its atoms is too low, by up to about half where that atom is much the lighter. Reactants and products are each at their lowest found, and apart, from runs that aren't among those timed here. Free molecules and solids were relaxed in rev-vdW-DF2 too, in cells and meshes of their own, and each method has one cutoff for them and the slab. Atoms count as bonded within 1.22 times the sum of their covalent radii plus 0.1 Å, and hollows of different stacking aren't told apart.", "search": "The learned potential PET-MAD began 32 scans, and refined the lowest, which it also tried at 24 other places. Another learned potential climbed from 32 copies of the lowest tops. DFT tried 4 of the lowest paths, and a lower one may exist. Moves between sites and conformers are taken to be faster than the step. One calculator jumped between all these structures, which is the likely cause of any warning on its trajectory's energy.", "known_errors": ["Against 15 barriers of small molecules on Ru, Rh, Ir and NiAl, derived from measurements (three are those of functionals that match molecular beams, one of them RPBE), the mean absolute error was 0.41 eV (46% of the mean size) in rev-vdW-DF2, 0.50 (55%) in r²SCAN+rVV10, 0.35 (39%) in optB88-vdW and 0.16 (18%) in RPBE. On average rev-vdW-DF2 put the 7 from the gas 0.56 eV (77%) too low, the 5 splittings on the surface 0.29 eV (31%) too low and the 3 recombinations 0.28 eV (22%) too high. In rev-vdW-DF2, 29 differences between them of over 0.2 eV (0.87 on average) were 58% off, and 86% had the right sign. So rev-vdW-DF2 missed our pass mark (0.2 eV and 25%, with differences under 50% off and 85% right in sign). RPBE met it. Trends between faces are barely tested. No measured case had a halogen, a precursor or a large ligand, or was on Mo or a silicide.", "In all 26 whole reactions that were checked against tabulated enthalpies (of metal halides, carbonyls and RuO₄), all four methods put the way from the gaseous precursor to the film too far uphill, by a mean 1.6 to 1.9 eV a molecule (47% to 57% of the mean size). Their spread doesn't show this error, and how it's shared among the steps is unknown.", "A random 162 steps were searched again on PET-MAD alone, about three times as hard and from another seed. In rev-vdW-DF2 its top was over 0.1 eV lower (about 14% of a typical barrier) in 24, and that much higher in 11. Only 10 of the lower ones were converged saddles that lead to the products, and those were at most 0.5 eV lower.", "As a test of the program alone, VASP made r²SCAN+rVV10 single points on the same structures for 1099 steps of smaller fragments without spin. Its barriers differed from our DFT code's by a mean 0.004 eV (0.6% of their mean size), and by at most 0.03."], "outcome": "The top is a saddle that was converged on DFT's forces, with a negative curvature along its mode. DFT relaxations from its two sides gave the structures before and after it. Those could stop at 0.05 eV/Å, so either may be a shelf and no true minimum.", "top_above_the_reactants_eV": {"rev-vdW-DF2": 0.1, "r²SCAN+rVV10": 0.04, "optB88-vdW": 0.17, "RPBE": -0.2, "range": "0.37 eV, 290% of their mean size (0.13 eV without RPBE)"}, "top_above_the_free_molecule_eV": {"rev-vdW-DF2": -1.15, "r²SCAN+rVV10": -1.27, "optB88-vdW": -1.33, "RPBE": 0.92, "range": "2.25 eV, 193% of their mean size (0.18 eV without RPBE)", "signs": "differ, but only by RPBE's"}, "reaction_energy_eV": {"rev-vdW-DF2": -0.44, "r²SCAN+rVV10": -0.52, "optB88-vdW": -0.3, "RPBE": -0.99, "range": "0.69 eV, 123% of their mean size (0.22 eV without RPBE)", "signs": "agree"}, "rates": {"about": "By transition-state theory, at kT/h over the highest in free energy of the top and the two sides, with no tunnelling, diffusion or count of equivalent paths. Where two fragments meet, a constant is per site, and is to be multiplied by both coverages. The adsorbate's atoms vibrate harmonically on a rigid slab, with imaginary modes and those under 50 cm⁻¹ raised to that, which understates the entropy of what is loosely bound.", "°C": [200, 300, 400], "forward": {"rev-vdW-DF2_zero_point_change_to_the_top_eV": 0.02, "rev-vdW-DF2_prefactor_over_the_top_at_300_°C_per_s": "1.0e+14", "log10_rate_constant_per_s": {"rev-vdW-DF2": [12.7, 13.0, 13.1], "r²SCAN+rVV10": [13.0, 13.1, 13.1], "optB88-vdW": [11.9, 12.4, 12.6], "RPBE": [13.0, 13.1, 13.1], "range": [1.1, 0.7, 0.5], "range_without_RPBE": [1.1, 0.7, 0.5]}}, "backward": {"rev-vdW-DF2_zero_point_change_to_the_top_eV": 0.02, "rev-vdW-DF2_prefactor_over_the_top_at_300_°C_per_s": "6.4e+11", "log10_rate_constant_per_s": {"rev-vdW-DF2": [6.0, 7.0, 7.6], "r²SCAN+rVV10": [5.3, 6.3, 7.0], "optB88-vdW": [6.6, 7.5, 8.1], "RPBE": [0.4, 2.2, 3.5], "range": [6.2, 5.3, 4.6], "range_without_RPBE": [1.3, 1.2, 1.1]}}, "from_the_gas": {"about": "Of an ideal gas that is trapped at every collision, and then either leaves or takes this step, on 15 sites a nm².", "collisions_per_site_and_s_at_10_Pa": [5700.0, 5200.0, 4800.0], "log10_chance_per_collision": {"rev-vdW-DF2": [0.0, 0.0, -0.2], "r²SCAN+rVV10": [0.0, 0.0, -0.1], "optB88-vdW": [0.0, 0.0, 0.0], "RPBE": [-21.3, -19.1, -17.5], "range": [21.3, 19.1, 17.5], "range_without_RPBE": [0.0, 0.0, 0.2]}}}, "in_rev-vdW-DF2": {"apart": {"Al(iPr-amd)(CH3)2*": "C to 1 Al; N to 1 Al (×2)", "Al(CH3)2*": "Al to 3 Al and 2 Cu; C to 1 Al", "iPr-amd*": "N to 1 Al (×2)"}, "along_the_path": {"before": {"eV_against_the_top_on_the_structures_mesh": -0.04, "parting_Al1–N26_Å": 2.24, "bonded": "Al to 1 Al and 1 Cu; N to 1 Al (×2)"}, "top": {"eV_against_the_top_on_the_structures_mesh": 0.0, "parting_Al1–N26_Å": 2.48, "bonded": "Al to 2 Al and 1 Cu; N to 1 Al (×2)"}, "after": {"eV_against_the_top_on_the_structures_mesh": -0.18, "parting_Al1–N26_Å": 3.78, "bonded": "Al to 1 Al and 1 Cu; N to 1 Al (×2)"}}, "at_the_top": {"bonds_to_the_slab_Å": {"Al1–Cu(s)": [2.42], "Al1–Al(s)": [2.97, 3.17], "N15–Al(s)": [2.01], "N26–Al(s)": [2.0]}, "own_bonds_Å": {"Al1–C2": 1.98, "Al1–C6": 2.0, "C10–C14": 1.51, "C14–N15": 1.32, "N15–C16": 1.5, "C16–C18": 1.53, "C16–C22": 1.53, "Al1–N26": 2.48, "C14–N26": 1.39, "N26–C27": 1.53, "C27–C29": 1.53, "C27–C33": 1.53}, "bader_charge_e": -0.5, "bader_charges_e": {"Al1": 2.06, "C2": -0.69, "C6": -0.71, "C10": 0.02, "C14": 0.97, "N15": -1.33, "C16": 0.28, "C18": 0.02, "C22": 0.02, "N26": -1.38, "C27": 0.26, "C29": 0.02, "C33": 0.0}, "work_function_eV": {"clean": 4.1, "with_it": 3.35}, "d_band_centre_of_the_bonded_atoms_when_clean_eV": -3.42, "largest_move_of_a_slab_atom_Å": 0.48, "wavenumbers_cm-1": "59i 30 49 59 72 80 96 112 124 139 144 150 159 173 176 186 196 203 213 228 240 240 250 281 296 332 340 382 398 422 432 491 541 550 560 590 593 637 648 700 704 746 786 865 890 901 902 929 937 963 999 1011 1099 1109 1116 1120 1142 1153 1161 1168 1243 1289 1300 1343 1348 1353 1363 1367 1370 1388 1396 1398 1408 1410 1419 1426 1427 1431 1440 1442 1448 1456 1459 1462 1507 2736 2843 2895 2915 2917 2932 2942 2952 2961 2974 2979 2983 2986 2992 3001 3002 3005 3018 3028 3038 3061 3067 3103", "structure_Å": "Al1 0.00 0.00 2.32; C2 -0.82 1.32 3.55; H3 -1.82 1.67 3.28; H4 -0.15 2.20 3.50; H5 -0.83 0.99 4.60; C6 1.78 -0.55 3.04; H7 2.32 -1.39 2.57; H8 2.42 0.35 2.93; H9 1.72 -0.76 4.12; C10 -2.74 -1.22 4.31; H11 -1.73 -1.38 4.70; H12 -3.09 -0.26 4.69; H13 -3.40 -2.00 4.72; C14 -2.74 -1.25 2.80; N15 -3.74 -0.72 2.12; C16 -4.88 -0.02 2.80; H17 -5.57 0.17 1.95; C18 -4.56 1.38 3.31; H19 -5.51 1.89 3.55; H20 -4.05 1.98 2.54; H21 -3.94 1.40 4.22; C22 -5.70 -0.88 3.77; H23 -6.71 -0.46 3.82; H24 -5.29 -0.90 4.79; H25 -5.78 -1.91 3.39; N26 -1.65 -1.86 2.19; C27 -1.26 -3.22 2.76; H28 -0.80 -3.71 1.88; C29 -0.16 -3.27 3.83; H30 0.73 -2.74 3.50; H31 0.12 -4.33 3.97; H32 -0.48 -2.88 4.81; C33 -2.47 -4.08 3.14; H34 -3.32 -3.90 2.47; H35 -2.19 -5.15 3.05; H36 -2.80 -3.93 4.18; Al(s) 1.68 -0.97 -0.19; Cu(s) -0.22 0.53 -0.04; Al(s) -1.12 -1.83 0.26; Al(s) -4.29 -0.92 0.20"}}, "notes": ["Whatever has over nine atoms other than H is in a wider cell than the rest. Each energy is taken against its own cell's clean slab.", "In RPBE the reactant lies above the free molecule at this structure, so that method's rates here mean little.", "No barrier was sought between the gas and its adsorbed state.", "In RPBE the top lies below the reactants or the products, so the barrier is only the rise to the higher of those."], "run_times": ["a search for a fragment's poses with the learned potential PET-MAD (174 atoms): 1,954 s on 16 vCPUs (AMD EPYC).", "a search for a step's saddles with the learned potential PET-MAD (174 atoms): 2,335 s on 16 vCPUs (AMD EPYC).", "rev-vdW-DF2 search for a saddle and its ends in our DFT code, with the learned potential PET-MAD choosing the steps, 2 runs (174 atoms): 755 to 3,564 s each on 16 vCPUs (AMD EPYC, Intel Xeon).", "rev-vdW-DF2 relaxation of a slab in our DFT code (138 atoms): 83 s on 16 vCPUs (AMD EPYC).", "rev-vdW-DF2 single point on a slab in our DFT code, with a search for lower electronic states, 2 runs (138 atoms): 58 to 892 s each on 16 vCPUs (AMD EPYC, Intel Xeon).", "r²SCAN+rVV10 single point on a slab in our DFT code, with a search for lower electronic states, 2 runs (138 to 174 atoms): 311 to 725 s each on 16 vCPUs (AMD EPYC, Intel Xeon).", "optB88-vdW single point on a slab in our DFT code, with a search for lower electronic states, 2 runs (138 to 174 atoms): 212 to 238 s each on 16 vCPUs (Intel Xeon).", "RPBE single point on a slab in our DFT code, with a search for lower electronic states, 2 runs (138 to 174 atoms): 88 to 166 s each on 16 vCPUs (AMD EPYC, Intel Xeon).", "searches for saddles and their ends with a learned potential, and not DFT (174 atoms): 13 s on one shared H100.", "a run of our DFT code that needed more memory (174 atoms): 1,785 s on 16 vCPUs (Intel Xeon).", "rev-vdW-DF2 single point on a slab in our DFT code, with a search for lower electronic states (174 atoms): 852 s on 32 vCPUs (Intel Xeon).", "rev-vdW-DF2 force constants of an adsorbate by finite differences in our DFT code, 6 runs (174 atoms): 1,244 to 4,806 s each on 16 vCPUs (AMD EPYC, Intel Xeon)."]}